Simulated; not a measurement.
{"formula": "Pd2AuAl2", "space_group": "Cmc2_1", "property": "Bader charges", "method": {"name": "r²SCAN, with Bader's analysis of the density", "program": "our DFT code", "known_error": "In our tests on over 100 crystals, our DFT code's and VASP's mean charges of an element differed by 0.01 e in the median, and by about 0.3 e at most, in perchlorates, where our DFT code's match a calculation with all the electrons."}, "notes": ["Sites are numbered by element in the order of the structure's list, and are given only where an element's atoms differ by 0.05 e or more.", "A Bader charge is not an oxidation state: in a salt it's usually smaller, and in an alloy it also counts how the atoms share the space.", "Our own script averages the atoms' charges, and gives any maximum of the density on a bond between two like atoms of a non-metal or metalloid to those atoms.", "Electrons between the atoms, as in an electride, count as an atom's unless the density has a maximum there.", "The values leave out spin–orbit coupling."], "values": {"mean_charges_e": {"Pd": -1.18, "Au": -1.39, "Al": 1.87}, "charges_of_unlike_sites_e": {"Pd1": -0.98, "Pd2": -1.37, "Al1": 1.92, "Al2": 1.82}, "mean_basin_volumes_Å3": {"Pd": 20.1, "Au": 22.8, "Al": 6.8}}, "structure": {"cell": {"a": 4.117, "b": 13.746, "c": 5.416}, "sites": [["Pd", "4a", 0, 0.026, 0], ["Pd", "4a", 0, 0.1741, 0.3923], ["Au", "4a", 0, 0.3746, 0.2332], ["Al", "4a", 0, 0.2113, 0.9342], ["Al", "4a", 0, 0.4298, 0.7516]], "relaxed_in": "r²SCAN", "starting_structure": "a calculated one from the Alexandria database"}, "ground_state": {"method": "r²SCAN", "program": "our DFT code", "energy_above_hull_meV_per_atom": 81, "magnetic_order": "none"}, "run_times": {"this_property": ["Our DFT code, r²SCAN single point with Bader charges (10 atoms, 576 k-points): 1.8 min on 4 vCPUs (Intel Xeon)."]}}